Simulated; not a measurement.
{"formula": "SrPt4P6", "space_group": "C2/c", "property": "large polarons", "method": {"name": "r²SCAN, by Fröhlich's model and Feynman's solution of it, from the band masses, the Born charges and the vibrations at Γ", "program": "dft", "known_error": "In our tests on six simple semiconductors and halides, the electrons' coupling lay within 20% of the value that follows from measurements in five (listed by Devreese, arXiv:cond-mat/0004497) and was half of it in CuCl (whose measured phonon we took from memory), and holes, edges of d or f bands and compounds of Pb, Bi or Po weren't tested."}, "notes": ["Spin–orbit coupling is left out. Where an edge is made of the levels of Pt, other than s levels, it can change that carrier's mass severalfold, and the other values change with the mass.", "Masses are in electron masses, at the polar phonons' energy from each band edge, and α is the Fröhlich coupling. The model leaves out short-range forces, which can trap a carrier whatever its α.", "Here k is in the reciprocal vectors of the cell that is given."], "caution": "Some of these results are doubtful; see the notes after them.", "structure": {"cell": {"a": 8.299, "b": 8.016, "c": 11.497, "beta": 90.66}, "sites": [["Sr", "4e", 0, 0.0994, 0.25], ["Pt", "4a", 0, 0, 0], ["Pt", "4b", 0, 0.5, 0], ["Pt", "8f", 0.2148, 0.2076, 0.7502], ["P", "8f", 0.1094, 0.4794, 0.6947], ["P", "8f", 0.1376, 0.2461, 0.9488], ["P", "8f", 0.2493, 0.365, 0.447]], "relaxed_in": "r²SCAN", "starting_structure": "a calculated one from the Materials Project"}, "values": {"electron_frohlich_coupling": 0.151, "electron_polaron_binding_meV": 3.8, "electron_polaron_mass_m_e": 0.32, "hole_frohlich_coupling": null, "hole_polaron_binding_meV": null, "hole_polaron_mass_m_e": null, "mean_longitudinal_polar_phonon_meV": 25}, "ground_state": {"method": "r²SCAN", "program": "dft", "energy_above_hull_meV_per_atom": 0, "magnetic_order": "none"}, "notes_on_the_results": {"notes": ["ε∞ is 16.26 and ε₀ is 19.8, and 1/ε∞ − 1/ε₀, as a mean over directions, is 0.0110. The longitudinal polar modes that screen most lie between 8 and 43 meV. One mean stands for them only roughly.", "Electrons, at a point near k = (0.52, 0, 0.01): the conductivity mass is 0.31, and α uses ⟨√m⟩² = 0.33. Summed over the polar modes, α is 0.15, and with a mean phonon of 25 meV the length √(ħ/2mω) is 21.7 Å. The polaron is bound by 3.8 meV, and its mass is 0.32. With the band's anisotropy, the coupling is taken to add to the polaron's mass as α = 0.17 would in a round band.", "Holes, at a point near k = (0.82, 0, 0.11): the conductivity mass is 0.66, and α uses ⟨√m⟩² = 0.73. Summed over the polar modes, α is 0.24, and with a mean phonon of 24 meV the length √(ħ/2mω) is 14.7 Å. The polaron is bound by 5.7 meV, and its mass is 0.69. With the band's anisotropy, the coupling is taken to add to the polaron's mass as α = 0.27 would in a round band. By direction and band, the masses run from about 0.33 to 1.3 or more, so one mass stands for them only roughly. None of these numbers for the holes counts as a value, since in r²SCAN another valley at a point near k = (0.4, 0.38, −0.06), or a flat stretch of the band, lies within 0.05 eV of their edge, and the model leaves that out.", "With so narrow a calculated gap, ε∞ and a light band's mass can be far off, and the polarons' values with them.", "The remaining notes are on the crystal's structure and ground state.", "At its size, the gap in r²SCAN is typically 20 to 40% too narrow, by our tests, and can be under half the real one."]}, "run_times": {"this_property": ["r²SCAN DFPT Γ-point phonons, permittivity and Born charges with their ground state (22 atoms, 100 k-points, 405-point k-mesh for the density and further k-points of its own for the field's response): 9.9 min on 16 vCPUs (AMD EPYC).", "r²SCAN single point with band energies, 4 runs (22 atoms, 72 k-points): from 7 s (bands at 15 k-points) to 59 s (bands at 196 k-points) on 16 vCPUs, summing to 2.4 min.", "Together these used 3.3 vCPU-hours."]}}